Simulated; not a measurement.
{"formula": "Ta12MoO33", "space_group": "C2", "property": "relaxed structure and formation energy", "method": {"name": "r²SCAN", "program": "dft", "known_error": "On oxides and halides in our tests, it missed measured formation enthalpies by 0.07 eV per atom and volumes by 1% on average. Its competing phases and elements may have used any of our builds. Put on one zero, their energies agreed within 0.13 meV per atom in nine of ten, but about one magnetic run in fifty ended in another state."}, "notes": ["A learned potential took the relaxation's first steps, and DFT finished it. No distortion of lower symmetry was looked for, except any that an order of spins or orbitals brings, so the crystal may be unstable against one.", "The values with spin–orbit coupling rest on a further run, with no atom moved. All the others leave it out.", "The hull is built from a list of measured and predicted phases of these elements, in the same method. Most of those were relaxed by a learned potential and then loosely by DFT, which in a few left the potential's cell as it was.", "In our tests the cohesive energies of 22 transition metals missed by 0.4 eV per atom on average, and a compound carries its elements' errors in proportion.", "A label such as Ta1 counts that element's sites, in the structure's order.", "The formation energy is relative to bcc Ta, bcc Mo and O₂ molecules.", "Our list of phases has no other structure of this formula, so none was compared.", "The relaxed crystal is itself among the listed phases, one from the Materials Project.", "The gap in r²SCAN is typically 20 to 30% too narrow, by our tests."], "structure": {"cell": {"a": 22.381, "b": 3.821, "c": 17.799, "beta": 123.43}, "sites": [["Ta", "4c", 0.035, 0.0015, 0.2862], ["Ta", "4c", 0.0831, 0, 0.6192], ["Ta", "4c", 0.1305, 0.504, 0.2322], ["Ta", "4c", 0.1337, 0.9953, 0.955], ["Ta", "4c", 0.2016, 0.0007, 0.5263], ["Ta", "4c", 0.2474, 0.4982, 0.1372], ["Mo", "2a", 0, 0.2481, 0], ["O", "2b", 0, -0.0002, 0.5], ["O", "4c", 0.0241, 0.0008, 0.6738], ["O", "4c", 0.0337, 0.5005, 0.0982], ["O", "4c", 0.049, -0.0001, 0.8442], ["O", "4c", 0.0504, 0.5015, 0.2696], ["O", "4c", 0.0719, 0.999, 0.0135], ["O", "4c", 0.0898, 0.5, 0.6311], ["O", "4c", 0.1058, 0.002, 0.2307], ["O", "4c", 0.1225, 0.0011, 0.4029], ["O", "4c", 0.1472, 0.0004, 0.5739], ["O", "4c", 0.1492, 0.4976, 0.9905], ["O", "4c", 0.1751, -0.0009, 0.7498], ["O", "4c", 0.1786, 0.4992, 0.1748], ["O", "4c", 0.1969, -0.0015, 0.9183], ["O", "4c", 0.2074, 0.501, 0.3491], ["O", "4c", 0.2218, 0.5008, 0.5189], ["O", "4c", 0.2233, -0.0019, 0.1013]], "relaxed_in": "r²SCAN", "before_relaxation": {"source": "a calculated one from the Materials Project", "space_group": "C2", "cell": {"a": 22.588, "b": 3.86, "c": 17.966, "beta": 123.43}, "sites": [["Ta", "4c", 0.035, 0, 0.2861], ["Ta", "4c", 0.0832, 0.0002, 0.6197], ["Ta", "4c", 0.1304, 0.5027, 0.2323], ["Ta", "4c", 0.1336, 0.9977, 0.9547], ["Ta", "4c", 0.2017, 0.0002, 0.5265], ["Ta", "4c", 0.2466, 0.5004, 0.1367], ["Mo", "2a", 0, 0.2491, 0], ["O", "2b", 0, 0.0002, 0.5], ["O", "4c", 0.0256, 0.0001, 0.6756], ["O", "4c", 0.0337, 0.5024, 0.0991], ["O", "4c", 0.0487, 0.0003, 0.8443], ["O", "4c", 0.0501, 0.5001, 0.2697], ["O", "4c", 0.0725, 0.998, 0.0141], ["O", "4c", 0.0905, 0.5002, 0.6311], ["O", "4c", 0.1063, 0.0005, 0.2311], ["O", "4c", 0.1216, 0.0001, 0.4031], ["O", "4c", 0.1471, 0.0002, 0.5739], ["O", "4c", 0.1485, 0.5, 0.9894], ["O", "4c", 0.1764, 0.0002, 0.7496], ["O", "4c", 0.1781, 0.4999, 0.1745], ["O", "4c", 0.1964, 0.001, 0.9171], ["O", "4c", 0.2079, 0.4994, 0.3492], ["O", "4c", 0.2217, 0.5, 0.5189], ["O", "4c", 0.2228, 0.0004, 0.1011]]}}, "values": {"formation_energy_eV_per_atom": -3.016, "energy_above_hull_meV_per_atom": 0, "cohesive_energy_eV_per_atom": 7.25, "band_gap_eV": 2.79, "gap_is_direct": false, "least_direct_gap_eV": 3.15, "density_g_per_cm3": 7.31, "volume_Å3_per_atom": 13.81, "magnetic_order": "none", "formation_energy_with_spin_orbit_eV_per_atom": -3.011, "band_gap_with_spin_orbit_eV": 2.77, "least_direct_gap_with_spin_orbit_eV": 3.13, "dimensions_of_bonding": 3, "is_polar": true, "nearest_neighbours_Å": {"Mo–O": 1.76, "Ta–O": 1.79}, "neighbours": {"Ta1 and Ta6": "6 O (5 at 1.79 to 2.03 and 1 at 2.28 to 2.31 Å) [TaO₆ octahedron, uneven bonds, angles 73 to 107°]", "Ta2 and Ta5": "6 O at 1.83 to 2.26 Å [TaO₆ octahedron, uneven bonds, angles 74 to 105°]", "Ta3 and Ta4": "6 O at 1.83 to 2.25 Å [TaO₆ octahedron, uneven bonds, angles 75 to 104°]", "Mo": "4 O (2 at 1.76 and 2 at 1.77 Å) [MoO₄ tetrahedron, angles 107 to 115°]", "O1, O2, O4, O7, O9, O10, O13, O14 and O15": "2 Ta at 1.82 to 2.03 Å (169 to 180° apart)", "O3 and O6": "1 Mo at 1.76 to 1.77 Å and 1 Ta at 2.14 to 2.17 Å (Mo–O–Ta 136°)", "O5": "3 Ta (2 at 1.99 and 1 at 2.23 Å)", "O8, O11, O16 and O17": "3 Ta (2 at 1.97 to 1.99 and 1 at 2.25 to 2.31 Å, the nearest two 147 to 149° apart)", "O12": "2 Ta at 1.79 and 2.09 Å (179° apart)"}, "shortest_distances_of_other_pairs_Å": {"Ta–Ta": 3.37, "Ta–Mo": 3.63, "Mo–Mo": 3.82}, "lowest_mixture_of_other_formulas": [{"formula": "Ta2O5", "space_group": "C2/c", "share_of_atoms": 0.837, "formation_energy_eV_per_atom": -3.09, "structure_is_by_analogy": true}, {"formula": "Ta2Mo2O11", "space_group": "R-3m", "share_of_atoms": 0.163, "formation_energy_eV_per_atom": -2.558, "structure_is_from": "the Materials Project"}], "energy_above_that_mixture_meV_per_atom": -13}, "notes_on_the_results": {"notes": ["Through their 6 O, Ta1, Ta5 and Ta6 each share edges with 2 Ta, and corners with 5 Ta (Ta–O–Ta 147 to 179°). Through its 6 O, Ta2 shares corners with 6 Ta (Ta–O–Ta 169 to 180°). Through their 6 O, Ta3 and Ta4 each share edges with 2 Ta, and corners with 4 Ta (Ta–O–Ta 149 to 175°) and 1 Mo. Through its 4 O, Mo shares corners with 4 Ta.", "No moments survive from a start with parallel spins.", "The band gap is indirect, from the zone-boundary point k = (0.5, 0.5, 0) to Γ. The least direct gap lies at Γ. Here k is in the reciprocal axes of the conventional cell."]}, "run_times": {"relaxation_and_ground_state": ["The learned potential PET-MAD, first guess at the structure, which DFT may not use (46 atoms): 19 s on 4 vCPUs (AMD EPYC).", "r²SCAN single point, 2 runs (46 atoms): 31 s (24 k-points, spin-polarised) and 46 s (80 k-points) on 16 vCPUs (AMD EPYC).", "r²SCAN single point (46 atoms, 12 k-points): 35 s on 4 vCPUs (AMD EPYC).", "r²SCAN relaxation (46 atoms, 24 k-points, 8 steps): 44 s on 16 vCPUs (AMD EPYC).", "r²SCAN single point with band energies, 2 runs (46 atoms, 24 k-points): 25 s (bands at 13 k-points) and 42 s (bands at 35 k-points) on 16 vCPUs (AMD EPYC).", "r²SCAN+SOC single point with band energies (46 atoms, 12 k-points, bands at 8 k-points): 59 s on 16 vCPUs (AMD EPYC).", "Together these used 69 vCPU-minutes."]}}